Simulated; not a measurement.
{"material": "W(110) on BN(0001) (layered boron nitride structure)", "family": "metal films on covalent crystals", "design": {"metal": "W(110)", "substrate": "hBN(0001)"}, "interface": "W(110) on BN(0001) (layered boron nitride structure)", "metal_structure": "bcc", "model": "A clean film on a clean face, at 0 K. It is strained to a common cell with at least six of its atoms to a layer, and never to a smaller one or a multiple of that, even where the two lattices match, so it usually meets the face at many different sites. The work of adhesion is the work to part them, or twice the metal's surface energy if that is less. The contact angle follows from it by the Young–Dupré equation.", "method": "r²SCAN+rVV10 with PAW at 450 eV, in the DFT code. The learned potential PET-MAD searched for the face's reconstruction and the film's placing, and DFT relaxed the lowest that it found, with the ceramic's lower half held and the film's outer layers rigid. There is no dipole correction. Each material's crystal and surface energy, and an insulator's band edges, were calculated once beforehand, and aren't among this design's timed runs.", "check_against_measurements": {"summary": "This method failed its check. The work of adhesion was compared with published wetting, mostly read at second hand. Nearly all is of liquid drops, whose works were divided by 0.78, the median ratio of the liquids' measured tensions to the calculated surface energies. On 27 pairs, changes were 0.65 J/m² off, where 0.45 was allowed and predicting none gives 0.61, and the values were 0.7 J/m² too high on average, perhaps because the measured faces were oxidised. Changes of metal on one crystal were 0.44 off, against 0.70, and changes of crystal 0.92, against 0.36. The angle was not scored, and the height and the barrier are unchecked. Only six of the listed crystals were compared, and no film of Sb, Bi or a compound.", "properties": {}}, "work_of_adhesion_J_per_m2": 1.2, "work_to_part_J_per_m2": 1.2, "work_to_part_before_sides_relax_J_per_m2": 2.01, "work_to_part_by_PET_MAD_J_per_m2": 0.43, "given_back_as_sides_relax_J_per_m2": {"film": 0.06, "ceramic": 0.75}, "contact_angle_degrees": 134, "metal_surface_energy_J_per_m2": 3.91, "ceramic_surface_energy_mean_of_both_faces_J_per_m2": 0.2, "first_layer_above_highest_ceramic_atom_angstrom": 1.98, "first_layer_to_nearest_ceramic_atom": {"W–B": {"least_angstrom": 2.49, "mean_angstrom": 2.73, "film_atoms": 7, "film_atoms_near_the_least": 4, "near_means_within_angstrom": 0.35}, "W–N": {"least_angstrom": 2.21, "mean_angstrom": 2.45, "film_atoms": 7, "film_atoms_near_the_least": 6, "near_means_within_angstrom": 0.35}}, "in_the_top_angstrom_of_a_cell_of_the_bare_face": "1 N and 1 B", "area_angstrom2": 48.7, "film_principal_strains": [0.017, -0.0312], "angle_as_laid_between_film_shortest_in_plane_bond_and_face_shortest_repeat_degrees": 6.6, "k_mesh": [6, 2, 1], "electron_barrier_with_HSE06_edges_eV": 3.1, "ceramic_HSE06_gap_on_its_mesh_eV": 5.73, "barrier_range_over_the_middle_atoms_eV": 0.17, "barrier_definition": "The bulk's HSE06 conduction edge, lined up on the electrostatic potential at the slab's middle atoms, less the slab's r²SCAN+rVV10 Fermi level. The range is the span of those atoms' line-ups. That span is between single sites of a thin, relaxed slab, and isn't the mean's error. In 173 test designs the innermost atoms alone moved the mean by at most about 0.25 eV.", "bulk_HSE06_and_r2SCAN_edges_seconds_on_16_CPUs": 17, "structure_relaxed_by_PET_MAD": {"cell_angstrom": [[-0.0, 4.331, 0.0], [-11.252, -2.166, 0.0], [0.0, 0.0, 30.792]], "elements": ["B", "B", "B", "B", "B", "B", "B", "B", "B", "N", "N", "N", "N", "N", "N", "N", "N", "N", "B", "B", "B", "B", "B", "B", "B", "B", "B", "N", "N", "N", "N", "N", "N", "N", "N", "N", "B", "B", "B", "B", "B", "B", "B", "B", "B", "N", "N", "N", "N", "N", "N", "N", "N", "N", "B", "B", "B", "B", "B", "B", "B", "B", "B", "N", "N", "N", "N", "N", "N", "N", "N", "N", "W", "W", "W", "W", "W", "W", "W", "W", "W", "W", "W", "W", "W", "W", "W", "W", "W", "W", "W", "W", "W", "W", "W", "W", "W", "W", "W", "W"], "positions_angstrom": [[-8.742, 0.726, 5.502], [-6.241, 0.726, 5.502], [-7.491, -1.439, 5.502], [-3.741, 0.726, 5.502], [-4.991, 2.892, 5.502], [-1.24, 0.726, 5.502], [-2.49, 2.892, 5.502], [-9.992, -1.439, 5.502], [-11.242, 0.726, 5.502], [-9.992, 1.448, 5.5], [-7.491, 1.448, 5.5], [-8.742, -0.718, 5.5], [-4.991, 1.448, 5.5], [-6.241, -0.718, 5.5], [-2.49, 1.448, 5.5], [-3.741, -0.718, 5.5], [-11.242, -0.718, 5.5], [-1.24, 3.614, 5.5], [-10.002, 1.444, 8.813], [-7.502, 1.444, 8.813], [-8.752, -0.722, 8.813], [-5.001, 1.444, 8.813], [-6.251, -0.722, 8.813], [-2.5, 1.444, 8.813], [-3.751, -0.722, 8.813], [0.0, 1.444, 8.813], [-1.25, 3.609, 8.813], [-8.752, 0.722, 8.813], [-6.251, 0.722, 8.813], [-7.502, -1.444, 8.813], [-3.751, 0.722, 8.813], [-5.001, 2.887, 8.813], [-1.25, 0.722, 8.813], [-2.5, 2.887, 8.813], [-10.002, -1.444, 8.813], [0.0, 2.887, 8.813], [-8.764, 0.819, 12.463], [-6.264, 0.818, 12.336], [-7.514, -1.347, 12.412], [-3.764, 0.819, 12.257], [-5.015, 2.984, 12.278], [-1.264, 0.818, 12.345], [-2.513, 2.984, 12.284], [-10.016, -1.347, 12.467], [-0.014, 2.984, 12.42], [-10.016, 1.54, 12.474], [-7.514, 1.54, 12.416], [-8.765, -0.625, 12.47], [-5.016, 1.54, 12.266], [-6.266, -0.626, 12.335], [-2.513, 1.541, 12.272], [-3.764, -0.625, 12.25], [-0.015, 1.54, 12.425], [-1.263, 3.706, 12.345], [-10.088, 1.635, 16.583], [-7.465, 1.629, 16.506], [-8.782, -0.531, 16.582], [-5.034, 1.644, 15.657], [-6.228, -0.537, 16.065], [-2.592, 1.644, 15.67], [-3.812, 3.807, 15.457], [-0.154, 1.63, 16.512], [-1.394, 3.795, 16.079], [-8.778, 0.926, 16.411], [-6.199, 0.917, 16.132], [-7.48, 3.09, 16.337], [-3.811, 0.918, 15.376], [-5.06, 3.082, 15.567], [-1.422, 0.918, 16.142], [-2.566, 3.083, 15.589], [-10.092, -1.239, 16.411], [-0.138, 3.091, 16.338], [-11.782, 0.927, 18.581], [-13.378, 3.09, 18.502], [-15.05, 0.929, 18.644], [-16.724, 3.09, 18.498], [-18.324, 0.924, 18.574], [-19.9, 3.099, 18.636], [-10.207, 3.1, 18.638], [-10.239, 0.922, 20.836], [-11.864, 3.087, 20.799], [-13.461, 0.923, 20.78], [-15.05, 3.09, 20.781], [-16.639, 0.924, 20.777], [-18.235, 3.087, 20.796], [-19.861, 0.922, 20.835], [-11.835, 0.924, 23.056], [-13.442, 3.089, 23.056], [-15.05, 0.924, 23.056], [-16.657, 3.089, 23.056], [-18.265, 0.924, 23.056], [-19.872, 3.089, 23.056], [-10.227, 3.089, 23.056], [-10.227, 0.924, 25.292], [-11.835, 3.089, 25.292], [-13.442, 0.924, 25.292], [-15.05, 3.089, 25.292], [-16.657, 0.924, 25.292], [-18.265, 3.089, 25.292], [-19.872, 0.924, 25.292]]}, "structure_relaxed_by_DFT": {"cell_angstrom": [[-0.0, 4.331, 0.0], [-11.252, -2.166, 0.0], [0.0, 0.0, 30.792]], "elements": ["B", "B", "B", "B", "B", "B", "B", "B", "B", "N", "N", "N", "N", "N", "N", "N", "N", "N", "B", "B", "B", "B", "B", "B", "B", "B", "B", "N", "N", "N", "N", "N", "N", "N", "N", "N", "B", "B", "B", "B", "B", "B", "B", "B", "B", "N", "N", "N", "N", "N", "N", "N", "N", "N", "B", "B", "B", "B", "B", "B", "B", "B", "B", "N", "N", "N", "N", "N", "N", "N", "N", "N", "W", "W", "W", "W", "W", "W", "W", "W", "W", "W", "W", "W", "W", "W", "W", "W", "W", "W", "W", "W", "W", "W", "W", "W", "W", "W", "W", "W"], "positions_angstrom": [[-8.742, 0.726, 5.502], [-6.241, 0.726, 5.502], [-7.491, -1.439, 5.502], [-3.741, 0.726, 5.502], [-4.991, 2.892, 5.502], [-1.24, 0.726, 5.502], [-2.49, 2.892, 5.502], [-9.992, -1.439, 5.502], [-11.242, 0.726, 5.502], [-9.992, 1.448, 5.5], [-7.491, 1.448, 5.5], [-8.742, -0.718, 5.5], [-4.991, 1.448, 5.5], [-6.241, -0.718, 5.5], [-2.49, 1.448, 5.5], [-3.741, -0.718, 5.5], [-11.242, -0.718, 5.5], [-1.24, 3.614, 5.5], [-10.002, 1.444, 8.813], [-7.502, 1.444, 8.813], [-8.752, -0.722, 8.813], [-5.001, 1.444, 8.813], [-6.251, -0.722, 8.813], [-2.5, 1.444, 8.813], [-3.751, -0.722, 8.813], [0.0, 1.444, 8.813], [-1.25, 3.609, 8.813], [-8.752, 0.722, 8.813], [-6.251, 0.722, 8.813], [-7.502, -1.444, 8.813], [-3.751, 0.722, 8.813], [-5.001, 2.887, 8.813], [-1.25, 0.722, 8.813], [-2.5, 2.887, 8.813], [-10.002, -1.444, 8.813], [0.0, 2.887, 8.813], [-8.771, 0.825, 12.247], [-6.271, 0.825, 12.151], [-7.521, -1.34, 12.209], [-3.77, 0.825, 12.095], [-5.022, 2.99, 12.108], [-1.27, 0.825, 12.158], [-2.519, 2.99, 12.114], [-10.022, -1.341, 12.248], [-0.02, 2.991, 12.215], [-10.022, 1.547, 12.255], [-7.52, 1.547, 12.219], [-8.771, -0.619, 12.254], [-5.022, 1.547, 12.098], [-6.272, -0.619, 12.152], [-2.518, 1.546, 12.105], [-3.77, -0.62, 12.092], [-0.02, 1.547, 12.224], [-1.269, 3.712, 12.161], [-10.08, 1.611, 16.295], [-7.447, 1.612, 16.213], [-8.766, -0.554, 16.295], [-5.011, 1.628, 15.361], [-6.2, -0.55, 15.795], [-2.585, 1.627, 15.367], [-3.798, 3.792, 15.151], [-0.147, 1.612, 16.216], [-1.396, 3.78, 15.806], [-8.765, 0.906, 16.128], [-6.18, 0.905, 15.844], [-7.461, 3.076, 16.052], [-3.797, 0.897, 15.068], [-5.042, 3.064, 15.279], [-1.415, 0.905, 15.851], [-2.556, 3.064, 15.291], [-10.08, -1.26, 16.13], [-0.132, 3.076, 16.054], [-11.778, 0.87, 18.281], [-13.376, 3.032, 18.218], [-15.044, 0.868, 18.288], [-16.715, 3.032, 18.219], [-18.314, 0.87, 18.28], [-19.89, 3.039, 18.336], [-10.202, 3.039, 18.337], [-10.235, 0.897, 20.543], [-11.856, 3.061, 20.507], [-13.461, 0.893, 20.473], [-15.046, 3.058, 20.478], [-16.632, 0.893, 20.472], [-18.236, 3.061, 20.506], [-19.856, 0.897, 20.542], [-11.83, 0.9, 22.759], [-13.438, 3.065, 22.759], [-15.045, 0.9, 22.759], [-16.653, 3.065, 22.759], [-18.26, 0.9, 22.759], [-19.868, 3.065, 22.759], [-10.223, 3.065, 22.759], [-10.223, 0.9, 24.995], [-11.83, 3.065, 24.995], [-13.438, 0.9, 24.995], [-15.045, 3.065, 24.995], [-16.653, 0.9, 24.995], [-18.26, 3.065, 24.995], [-19.868, 0.9, 24.995]]}, "notes_on_the_results": {"warnings": ["The ceramic's top, from which the height is taken, is at its highest B, and 0.91 Å above the bare face's. Of the atoms in its outer 1 Å, 6 of 9 B have risen by 0.41 to 0.91 Å, 6 of 9 N have risen by 0.45 to 0.74 Å, 1 of 9 B has sunk by 0.24 Å and 2 of 9 N have sunk by 0.11 to 0.32 Å. The rest have kept their heights within 0.1 Å.", "The ceramic itself would cleave for less than the work of adhesion, at 0.40 J/m²."]}, "run_times": ["search of a film's placings with PET-MAD (100 atoms): 84 s on 16 vCPUs (AMD EPYC).", "r²SCAN+rVV10 relaxation of a slab, 5 runs (28 to 100 atoms): 45 to 317 s each on 16 vCPUs (AMD EPYC, Intel Xeon).", "r²SCAN+rVV10 levels of a slab (100 atoms): 54 s on 16 vCPUs (Intel Xeon)."]}